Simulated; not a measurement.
{"material": "amorphous Al₄₉Zr₂₀K₁₇B₁₄ oxide", "nominal_atomic_percent": {"Al": 20.16, "B": 5.76, "K": 7.0, "O": 58.85, "Zr": 8.23}, "how_its_cells_were_made": "The learned potential PET-MAD-S 1.6 cooled 6 melts of about 100 atoms (starting temperature 3500 to 4500 K) at 96 to 120 K/ps, with its pressure corrected to DFT's, to 45% of their starting temperature, and then to 300 K in a few ps. VASP, in r²SCAN+rVV10 without spin, then relaxed each glass's atoms and volume at 0 K. Springs kept the hot anions from pairing. So fast a quench leaves more disorder than a real glass has, and the composition may really crystallise or unmix.", "cell": "Number 2 of 6. One cell's values scatter about the glass's.", "atoms_in_the_cell": {"Al": 19, "B": 6, "K": 7, "O": 57, "Zr": 8}, "structure": {"method": "A learned potential's quench, last relaxed in r²SCAN+rVV10 by our DFT code.", "cubic_cell_side_angstrom": 10.77, "positions_angstrom": {"Al": [[8.62, 8.06, 6.97], [6.36, 3.66, 6.7], [3.31, 9.83, 1.11], [2.77, 1.73, 8.59], [3.61, 2.51, 0.98], [8.79, 9.14, 9.47], [4.79, 1.2, 6.33], [3.43, 5.99, 2.67], [5.59, 5.09, 0.9], [10.6, 1.83, 8.38], [1.53, 4.34, 7.5], [7.83, 0.71, 7.15], [5.57, 3.45, 3.68], [2.51, 10.57, 5.82], [9.92, 6.14, 8.03], [7.0, 6.03, 8.78], [9.36, 1.77, 0.67], [8.15, 3.36, 8.98], [0.75, 0.0, 10.54]], "B": [[0.93, 5.93, 2.69], [3.26, 8.08, 7.08], [8.5, 9.76, 5.15], [1.7, 4.36, 4.66], [7.68, 3.49, 2.18], [10.37, 10.57, 6.57]], "K": [[9.91, 8.55, 1.63], [8.13, 6.29, 4.02], [2.54, 7.22, 9.89], [6.23, 0.51, 10.31], [0.36, 4.51, 0.25], [0.62, 7.71, 5.01], [9.53, 3.15, 5.24]], "O": [[0.76, 5.65, 8.37], [9.68, 9.41, 6.17], [2.42, 0.63, 4.17], [0.8, 0.1, 6.16], [3.77, 7.13, 4.01], [3.18, 0.93, 7.08], [7.08, 7.5, 7.9], [10.0, 1.48, 3.28], [1.6, 5.51, 3.9], [4.9, 2.42, 2.27], [4.29, 4.1, 0.29], [4.5, 10.29, 5.37], [6.55, 7.89, 2.69], [9.67, 0.71, 7.39], [2.35, 4.55, 5.88], [2.74, 3.54, 8.5], [9.42, 2.34, 9.66], [3.86, 9.4, 2.74], [1.91, 6.24, 1.75], [6.14, 4.49, 5.19], [5.03, 2.71, 7.3], [6.72, 4.51, 2.1], [8.1, 0.39, 5.41], [7.51, 8.81, 5.63], [6.64, 3.19, 9.82], [9.56, 7.8, 8.58], [6.07, 0.39, 7.24], [4.18, 8.66, 7.97], [10.0, 10.17, 10.06], [2.09, 3.11, 1.68], [8.71, 3.32, 1.32], [6.18, 10.55, 3.27], [5.42, 7.52, 5.76], [10.41, 6.12, 2.61], [5.92, 4.98, 7.85], [1.79, 9.52, 0.35], [8.92, 9.59, 3.82], [1.13, 3.21, 4.3], [1.24, 1.07, 9.15], [8.19, 0.63, 1.22], [4.2, 4.68, 3.62], [7.7, 8.58, 10.71], [7.77, 2.66, 7.32], [6.3, 6.1, 10.38], [3.94, 1.83, 9.94], [3.18, 0.78, 1.53], [7.82, 9.88, 8.15], [4.68, 9.24, 0.17], [9.35, 6.52, 6.4], [2.45, 8.86, 6.33], [0.24, 3.17, 7.42], [8.57, 5.1, 8.79], [3.22, 6.7, 7.02], [4.64, 6.45, 1.46], [5.06, 2.06, 4.79], [7.4, 2.73, 3.32], [0.27, 1.25, 0.93]], "Zr": [[6.04, 7.96, 0.78], [4.8, 3.64, 9.14], [4.37, 0.71, 3.34], [4.31, 5.85, 5.48], [8.15, 0.61, 3.19], [5.93, 9.07, 7.17], [5.29, 8.67, 4.01], [1.18, 1.75, 2.86]]}}, "density": {"method": "The volume that VASP's r²SCAN+rVV10 gave after the learned potential's quench.", "known_error": "It was 4% from the measured density (root mean square) in 45 oxide glasses and dense films.", "g_per_cm3": 3.31}, "thermal_conductivity": {"method": "Calculated by the harmonic theory of Allen and Feldman, in r²SCAN+rVV10 without spin, by our plane-wave PAW DFT code. That relaxed the cell's atoms again at its volume, to 0.003 eV/Å, and found its force constants by perturbation theory, at 500 eV and Γ. They were interpolated to 4×4×4 wavevectors, with the long-ranged forces of the Born charges. A mode's diffusivity sums its couplings to the others by the heat flux, and we gave that sum's delta function a Gaussian's standard deviation of 1.4 meV, which is four spacings of the lower half of the modes. The modes have Bose–Einstein statistics, and the structure is frozen at every temperature. Anharmonicity, the long free paths of sound waves, any electrons' heat and a film's interfaces are left out.", "known_error": "It usually reads low, and it failed its check on films. For about 55 bulk oxide glasses at room temperature, it gave a median 0.8 of the measured value, and 0.65 to 1.1 for eight in ten. About a quarter of those were measured as diffusivities, which we multiplied by our own heat capacities. For 19 oxide and nitride films the median was 0.8 too, but that range was 0.5 to 1.6, and it predicted the changes between one laboratory's films no better than assuming none. In–Zn and In–Ga–Zn oxides read 0.45 to 0.75, and no oxide of Hf or Zr could be checked. Other temperatures are nearly unchecked, and the cold values can be much lower still, as Si₃N₄'s was at 100 K.", "at_300_k_w_per_m_k": 0.802, "along_x_y_and_z_at_300_k_w_per_m_k": [0.853, 0.774, 0.779], "by_temperature_w_per_m_k": {"100 K": 0.389, "150 K": 0.544, "200 K": 0.658, "250 K": 0.741, "300 K": 0.802, "400 K": 0.881, "500 K": 0.928, "600 K": 0.956}}, "dielectric_response": {"method": "Perturbation theory in r²SCAN+rVV10 by our DFT code, on a shifted 2×2×2 mesh, with the ions' part from the harmonic modes at Γ. One soft mode can dominate that part in a cell.", "known_error": "These weren't themselves checked against measurements. In 356 oxide cells both constants were a median 2% above those of a method in VASP, whose static constant erred by about 25% against measured oxides. That one was 1.6 to 1.8 times too high for five of nine films with much La or Zr, and only 0.4 to 0.6 of the four highest measured constants, those of Nb₂O₅, SrTa₂O₆, LaLuO₃ and a bismuth borate.", "electronic_dielectric_constant": 2.94, "static_dielectric_constant": 9.71, "mean_born_charges_e": {"Al": 2.76, "B": 2.15, "K": 1.22, "O": -1.92, "Zr": 4.42}}, "run_times": ["r²SCAN+rVV10 relaxation, perturbation theory with a field and Allen–Feldman sums in our DFT code (97 atoms): 286 s on 16 vCPUs (AMD EPYC)."]}